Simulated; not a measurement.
{"formula": "In2Sn2Se5", "space_group": "C2/m", "property": "electric field gradients and quadrupole couplings", "method": {"name": "r²SCAN+rVV10", "program": "dft", "known_error": "In our tests on 74 crystals, 83 quadrupole couplings of various elements lay typically 10% from the measured ones, and within 25% four times in five, though small ones can be far off."}, "notes": ["The gradients are for atoms at rest. Vzz is the tensor's principal value of largest size. A coupling is the size of eQVzz/h, for the isotope's tabulated quadrupole moment Q (Stone, IAEA, INDC(NDS)-0833, 2021). A site's number counts its element's sites in the structure's order.", "Spin–orbit coupling is left out, which can move the gradients at and beside In and Sn. In our tests it moved some heavy elements' by next to nothing, and Bi's in Bi₂Se₃ by over half."], "caution": "The crystal's structure or ground state is in some doubt; see the notes after the results.", "structure": {"cell": {"a": 18.473, "b": 4.16, "c": 6.776, "beta": 95.72}, "sites": [["In", "4i", 0.1352, 0, 0.8909], ["Sn", "4i", 0.4403, 0, 0.6651], ["Se", "2a", 0, 0, 0], ["Se", "4i", 0.1454, 0, 0.5214], ["Se", "4i", 0.3218, 0, 0.8949]], "relaxed_in": "r²SCAN+rVV10", "starting_structure": "a calculated one from the Alexandria database"}, "values": {"sites": {"In": {"Vzz_1e21_V_per_m2": 12.7, "asymmetry": 0.69, "Vzz_axis": "along a", "isotope": "115In", "quadrupole_coupling_size_MHz": 238, "highest_NQR_line_MHz": 38.1}, "Sn": {"Vzz_1e21_V_per_m2": -7.57, "asymmetry": 0.22}, "Se1": {"Vzz_1e21_V_per_m2": 16.6, "asymmetry": 0.72}, "Se2": {"Vzz_1e21_V_per_m2": 19.8, "asymmetry": 0.52}, "Se3": {"Vzz_1e21_V_per_m2": -10.3, "asymmetry": 0.74}}}, "ground_state": {"method": "r²SCAN+rVV10", "program": "dft", "energy_above_hull_meV_per_atom": 63, "magnetic_order": "none"}, "notes_on_the_results": {"notes": ["By Löwdin's projections, In's p orbital along the axis of Vzz holds 0.48 electrons, and the two across it 0.54 each on average. These counts move charge from anions to cations, so they compare only between sites with like neighbours, and to about 0.03 electron. In our tests an imbalance of under 0.2 electron followed the gradient poorly.", "The remaining notes are on the crystal's structure and ground state.", "In r²SCAN+rVV10, a gap as narrow as this crystal's is often half the real one, or less."]}, "run_times": {"this_property": ["r²SCAN+rVV10 single point with electric field gradients, 2 runs (9 atoms): 27 s (750 k-points) and 41 s (1,750 k-points) on 16 vCPUs (AMD EPYC).", "r²SCAN+rVV10 single point (9 atoms, 360 k-points): 23 s on 16 vCPUs (AMD EPYC).", "Together these used 24 vCPU-minutes."]}}